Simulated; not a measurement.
{"title": "Diffusion of Pd through RhSi, by Rh vacancies", "series": ["Guests in RhSi, on the Rh site", "Pd in silicides, on a metal's site"], "method": "Plane-wave PAW DFT in our DFT code, in a neutral periodic cell of the ideal crystal, of fixed size, at 0 K, with no zero-point energy or spin–orbit coupling. The learned potential PET-OMat-S 1.0 proposed starting structures, and gives none of the values. r²SCAN relaxed them with quicker settings: a 2×2×2 k-mesh, a smearing of 0.2 eV, coarser grids, larger cores for a host's late metals, and plane waves that fade out around 390 eV. r²SCAN's energies are single points at those structures, on a 6×6×5 mesh (interpolated from a coarser one) with that cutoff at 450 eV and a search for lower electronic and magnetic states, and are extrapolated from a smearing of 0.1 eV to none. PBEsol, RPBE and optB86b-vdW gave single points on the coarse mesh, with spin only where r²SCAN has moments and with those structures stretched to each one's own lattice, and take r²SCAN's correction for the mesh.", "search": "The potential found 16 forms and tried 71 paths between them. r²SCAN then made 16 relaxations, screened the saddles that could matter by single points, and made 17 climbing-image elastic bands, from bent starts. No saddle's vibrations were calculated. The search allows one vacancy, within 5.2 Å of the guest, and at most one host atom on a wrong site, so it leaves out clusters of vacancies. This is diffusion through the perfect lattice, while in a real film grain boundaries are often much faster.", "definitions": "The migration barrier is the highest saddle of the lowest path found on which the guest can travel without end, over the defect's lowest form. The pair has to travel as a whole, so the vacancy must also get round the guest, or leave it and come back. A binding energy is positive where the two attract. The activation energies are the highest saddle over the lone guest on its site, with and without the cost of making the vacancy, and hold at low temperature while few guests are paired. But where a vacancy costs less than the binding energy, most guests on these sites are paired in equilibrium, so the one with equilibrium vacancies counts from the pair, and equals the migration barrier. Clusters aren't allowed for. A guest that prefers another sort of site has to pay that difference too. A removed host atom goes to a reservoir at either of two limits. Each is where the host meets that pure element (face-centred cubic Rh; diamond-cubic Si) or, if that comes first, where the other element's vacancies cost nothing. Each method has its own limits, which are named as in r²SCAN. These are outer bounds, which ignore antisites, the host's other compounds and any that the guest would form. A relaxation volume is by how much the defect would swell the crystal at a fixed shape (which the bulk modulus also assumes), and directions are on the conventional cell's three axes.", "known_errors": "Against measurements, the main method's activation energies with equilibrium vacancies, taken at a pure element's chemical potential or midway between the two and not at these records' narrower limits, were 51% off on average (2.25 eV, and at worst 101% too high, for Mo in MoSi₂) for 10 cases in TiC, ZrC, NbC, NiAl, MoSi₂, TiSi₂, CoSi₂ and TiN, and 9 were too high. That misses our mark for the values. The other functionals erred alike. The cell's size and the search's limits explain a part. The rest, which wasn't tested, is probably that real samples are off stoichiometry, and diffuse by clusters of defects or along boundaries. So diffusion in a real film may be many decades faster. The barrier wasn't checked apart from the other terms. In tests, a final mesh 1.6 times as dense moved 9 barriers by 0.01 eV on average (0.4% of their size, and 0.03 eV at most), and 21 vacancies' formation energies by 0.03 eV on average (1.4% of their size, and 0.13 eV at most). Cells of twice the size moved 14 barriers by 0.09 eV on average (3.0% of their size, and 0.39 eV at most), and 12 vacancies' formation energies by 0.07 eV on average (2.3% of their size, and 0.29 eV at most). VASP in our DFT code's place moved 7 barriers by 0.01 eV on average (0.3% of their size, and 0.02 eV at most), and 4 vacancies' formation energies by 0.01 eV on average (0.3% of their size, and 0.02 eV at most). The search can miss a lower path or form. Of 53 routes that a test searched again, twice as hard and with other potentials, 4 ended with a saddle or a resting form over 0.1 eV lower, and 2 with one that much higher, by up to 23% of the barrier. Binding energies are less sure in proportion. The denser mesh moved 7 of them by 0.03 eV on average (9% of their size, and 0.06 eV at most), and the larger cells moved 10 by 0.04 eV (10%, and 0.14 eV at most).", "doubts": ["Some of these results are doubtful; see the notes after them."], "host": {"name": "RhSi", "structure": "MnP type", "space_group": "Pnma (62)", "r²SCAN lattice constants, Å": [5.545, 3.092, 6.376], "r²SCAN bulk modulus, GPa": 218, "supercell": "96 sites, at least 11.26 Å from their images", "formation energy, eV per atom": {"r²SCAN": -0.85, "PBEsol": -0.88, "RPBE": -0.79, "optB86b-vdW": -0.78}, "r²SCAN mean Bader charges, e": {"Rh": -0.81, "Si": 0.81}, "r²SCAN chemical potentials, in eV from the pure elements'": {"Rh-rich": {"Rh": 0.0, "Si": -1.69}, "Si-rich": {"Rh": -1.69, "Si": 0.0}}}, "values": {"migration barrier, eV": {"r²SCAN": 3.03, "PBEsol": 3.1, "RPBE": 2.72, "optB86b-vdW": 2.87}, "vacancy's formation energy, eV": {"against pure Rh": {"r²SCAN": 2.96, "PBEsol": 2.87, "RPBE": 2.72, "optB86b-vdW": 2.73}, "Rh-rich": {"r²SCAN": 2.96, "PBEsol": 2.87, "RPBE": 2.72, "optB86b-vdW": 2.73}, "Si-rich": {"r²SCAN": 1.27, "PBEsol": 1.1, "RPBE": 1.14, "optB86b-vdW": 1.16}}, "activation energy with equilibrium vacancies, eV": {"Rh-rich": {"r²SCAN": 5.86, "PBEsol": 5.74, "RPBE": 5.29, "optB86b-vdW": 5.45}, "Si-rich": {"r²SCAN": 4.17, "PBEsol": 3.97, "RPBE": 3.71, "optB86b-vdW": 3.89}}, "binding energy of the lowest pair, eV": {"r²SCAN": 0.14, "PBEsol": 0.23, "RPBE": 0.15, "optB86b-vdW": 0.15}, "activation energy at a fixed concentration of vacancies, eV": {"r²SCAN": 2.9, "PBEsol": 2.87, "RPBE": 2.57, "optB86b-vdW": 2.72}, "r²SCAN binding energy of a pair 4.48 Å apart, partly with the quicker settings, eV": 0.03, "the path's highest hop that moves the guest": {"in which": "the guest moves 3.07 Å", "its top over the lowest pair, eV": {"r²SCAN": 2.58, "PBEsol": 2.67, "RPBE": 2.31, "optB86b-vdW": 2.46}}, "directions": "That barrier is for travel along [0 1 0] or any equivalent. A vacancy that goes further than 5.2 Å from the guest wasn't tried, and might open more directions at that barrier.", "migration barrier within the (0 0 1) plane or any equivalent (an upper bound), eV": {"r²SCAN": 3.08, "PBEsol": 3.16, "RPBE": 2.76, "optB86b-vdW": 2.92}, "migration barrier in all three dimensions (an upper bound), eV": {"r²SCAN": 3.59, "PBEsol": 3.63, "RPBE": 3.26, "optB86b-vdW": 3.34}, "agreement": "r²SCAN, PBEsol, RPBE and optB86b-vdW put the migration barrier from 2.72 to 3.10 eV, a spread of 13% of r²SCAN's value."}, "rates": {"about": "Each is log₁₀ of a rate in s⁻¹, as ν exp(−E/kT) with that functional's energy. ν is 3.8 THz, the frequency in a sine-shaped well of the limiting hop's r²SCAN height, length and mass. That leaves out the entropy and the number of equivalent hops, which can add two or more decades, and an error of 0.1 eV is 0.75 decades at 400 °C.", "one pair's passages over the highest saddle": {"100 °C": {"r²SCAN": -28.4, "PBEsol": -29.3, "RPBE": -24.1, "optB86b-vdW": -26.2}, "400 °C": {"r²SCAN": -10.1, "PBEsol": -10.6, "RPBE": -7.8, "optB86b-vdW": -8.9}, "800 °C": {"r²SCAN": -1.7, "PBEsol": -2.0, "RPBE": -0.2, "optB86b-vdW": -0.9}}}, "the lowest form, in r²SCAN": {"form": "The guest is on a site of Rh, 0.04 Å from its centre. Empty site: Rh (4.1 Å from the guest).", "guest's nearest atoms' distances, Å": {"Si": [2.42, 2.44, 2.47, 2.52, 2.53, 2.61], "Rh": [2.82, 2.84, 2.97, 2.98, 3.13, 3.15]}, "guest's Bader charge, e": -0.6, "guest's Bader volume, Å³": 16.2, "guest's moment, μB": 0.0, "relaxation volume, Å³": -4.1, "atoms around the guest (x y z from it, Å)": "Si -1.78 0.01 -1.64; Si -1.03 -1.56 1.57; Si -1.00 1.56 1.64; Si 1.77 -1.57 -0.88; Si 1.77 1.59 -0.87; Si 0.97 0.18 2.42; Rh -2.75 0.00 0.65; Rh 2.76 0.02 0.67; Rh -0.01 -1.54 -2.54; Rh -0.01 1.57 -2.53; Rh 0.02 -3.13 0.04; Rh 0.01 3.15 0.04"}, "the highest saddle, in r²SCAN": {"on a hop in which": "an atom of Rh moves 3.11 Å", "that atom's nearest atoms' distances, Å": {"Si": [2.18, 2.3, 2.53, 2.56], "Rh": [2.69]}, "guest's nearest atoms' distances, Å": {"Si": [2.41, 2.42, 2.43, 2.58, 2.6, 2.62], "Rh": [2.89, 2.99, 3.0, 3.06, 3.12]}, "guest's Bader charge, e": -0.66, "guest's Bader volume, Å³": 17.1, "guest's moment, μB": 0.0, "relaxation volume, Å³": 3.3, "atoms around the guest (x y z from it, Å)": "Si -1.67 -0.05 -1.74; Si -0.96 1.60 1.54; Si -0.81 -1.55 1.69; Si 1.12 0.03 2.32; Si 1.87 -1.55 -0.93; Si 1.86 1.59 -0.93; Rh 2.83 0.03 0.60; Rh 0.10 -1.54 -2.56; Rh 0.08 1.57 -2.56; Rh -0.02 -3.06 0.03; Rh 0.10 3.12 0.01; Rh -2.85 -1.50 0.65"}, "path": {"about": "Energies here are r²SCAN's with the quicker settings, over form A, which is the lowest with the final ones. These hops can be repeated without end, and each round advances the guest by 3.09 Å along [0 1 0] on average.", "forms": {"A": {"energy, eV": 0.0, "form": "The guest is on a site of Rh, 0.04 Å from its centre. Empty site: Rh (4.1 Å from the guest)."}, "B": {"energy, eV": 0.06, "form": "The guest is on a site of Rh, 0.04 Å from its centre. Empty site: Rh (2.8 Å from the guest)."}, "C": {"energy, eV": 0.11, "form": "The guest is on a site of Rh, 0.02 Å from its centre. Empty site: Rh (4.2 Å from the guest)."}, "D": {"energy, eV": 0.17, "form": "The guest is on a site of Rh, 0.02 Å from its centre. Empty site: Rh (3.1 Å from the guest)."}}, "hops": [{"from": "B", "to": "C", "in which": "an atom of Rh moves 3.11 Å", "top, eV": 3.05}, {"from": "C", "to": "D", "in which": "an atom of Rh moves 2.75 Å", "top, eV": 2.77}, {"from": "D", "to": "D", "in which": "the guest moves 3.07 Å", "top, eV": 2.61}, {"from": "D", "to": "C", "in which": "an atom of Rh moves 2.75 Å", "top, eV": 2.77}, {"from": "C", "to": "B", "in which": "an atom of Rh moves 3.11 Å", "top, eV": 3.05}]}, "notes_on_the_results": {"doubts": ["A host atom's hop limits the path, and atoms can take wrong sites well under its top. Cycles with two host atoms on wrong sites weren't tried, so the barrier is an upper bound."]}, "run_times": ["r²SCAN relaxation of the perfect supercell, in our DFT code (96 atoms): 36 s on 16 vCPUs (AMD EPYC).", "r²SCAN single points at the full cutoff, on the fine mesh with a search for lower electronic states, and on the coarse mesh, in our DFT code, 14 runs (95 to 96 atoms): 27 to 73 s each on one H100.", "single points in PBEsol, RPBE, optB86b-vdW, in our DFT code, 4 runs (95 to 96 atoms): 8 to 44 s each on one H100.", "relaxations of a reference crystal or molecule in each functional, in our DFT code, 8 runs (1 to 8 atoms): 6 to 69 s each on 8 vCPUs (AMD EPYC, Intel Xeon).", "a search for forms and paths with the learned potential PET-OMat-S 1.0, which only proposes structures (95 atoms): 536 s on 8 vCPUs (AMD EPYC).", "a stretch of the search for the lowest path, which is many r²SCAN relaxations and elastic bands, in our DFT code (95 atoms): 211 s on one H100.", "a search for single sites' forms with the learned potential PET-OMat-S 1.0, which only proposes structures, 2 runs (95 to 96 atoms): 81 to 259 s each on 4 vCPUs (AMD EPYC).", "r²SCAN relaxations of one site, in our DFT code, 2 runs (95 to 96 atoms): 56 to 76 s each on 8 vCPUs (AMD EPYC, AMD EPYC 9755)."]}